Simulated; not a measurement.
{"formula": "BiGeTe3", "space_group": "P-31m", "property": "infrared spectrum", "method": {"name": "r²SCAN+rVV10, from the harmonic vibrations at Γ and the Born charges, with the response to a field in r²SCAN", "program": "dft", "known_error": "In our tests of r²SCAN on 200 measured infrared and Raman lines of 41 crystals, half of the frequencies were within 1.6% and nine in ten within 7%, soft ones worst, but no intensity was compared with a measurement."}, "notes": ["By symmetry, the optical modes are 3A1g + 5Eg, seen in Raman spectra alone; 3A2u + 4Eu, seen in infrared spectra alone; and A1u + 2A2g, seen in neither.", "The lines are at their harmonic, transverse frequencies. Stability away from Γ wasn't calculated. Only some are described one by one, mostly the strongest. Intensities are areas, averaged over directions and for a mole of the formula as it's written. A relative one has the largest as 100, and is null where symmetry forbids the line. Brackets give the direction of the field that is absorbed. Only the main shares of the kinetic energy are given. A line with no motion named may still stretch bonds.", "The remaining notes are on the crystal's structure and ground state.", "Without spin–orbit coupling, the gap in r²SCAN+rVV10 of a compound of Pb, Bi or Po can be far wider than the real one, as it is in PbTe and Bi₂Te₃.", "With spin–orbit coupling a gap in r²SCAN+rVV10 is usually too narrow, so it needn't be nearer the real one than the gap without."], "caution": "Some of these results are doubtful; see the notes after them.", "structure": {"cell": {"a": 7.359, "c": 7.258}, "sites": [["Bi", "2c", "1/3", "2/3", 0], ["Ge", "2e", 0, 0, 0.1661], ["Te", "6k", 0.3349, 0, 0.277]], "relaxed_in": "r²SCAN+rVV10", "starting_structure": "a calculated one, made by putting other elements into a structure from the Materials Project or the Crystallography Open Database and relaxing it with the learned potential PET-OMat"}, "values": {"infrared_active_lines": 7, "strongest_line_cm-1": 76, "its_intensity_km_per_mol": 724, "total_intensity_km_per_mol": 1099, "highest_polar_longitudinal_frequency_cm-1": 232, "lines": [{"frequency_cm-1": 24, "symmetry": "A2g", "relative_intensity": null, "raman_active": false, "kinetic_energy": "Te 51%, Bi 49%"}, {"frequency_cm-1": 76, "symmetry": "Eu (⊥ c)", "relative_intensity": 100, "raman_active": false, "kinetic_energy": "Te 51%, Bi 49%", "motion": "stretches Bi–Te"}, {"frequency_cm-1": 103, "symmetry": "Eu (⊥ c)", "relative_intensity": 4, "raman_active": false, "kinetic_energy": "Te 96%", "motion": "bends Ge₂Te₆ groups"}, {"frequency_cm-1": 129, "symmetry": "A2u (∥ c)", "relative_intensity": 4, "raman_active": false, "kinetic_energy": "Te 68%, Bi 32%", "motion": "stretches Bi–Te"}, {"frequency_cm-1": 225, "symmetry": "Eu (⊥ c)", "relative_intensity": 42, "raman_active": false, "kinetic_energy": "Ge 72%, Te 27%", "motion": "stretches Ge–Te antisymmetrically"}, {"frequency_cm-1": 289, "symmetry": "A1g", "relative_intensity": null, "raman_active": true, "kinetic_energy": "Ge 96%", "motion": "stretches Ge–Ge"}], "all_absorbing_lines_cm-1": [56, 63, 76, 103, 129, 169, 225], "their_relative_intensities": [1, 0, 100, 4, 4, 1, 42]}, "ground_state": {"method": "r²SCAN+rVV10", "program": "dft", "energy_above_hull_meV_per_atom": 0, "magnetic_order": "none"}, "notes_on_the_results": {"notes": ["The Born charges, as means over directions and each element's atoms, are 4.99 for Bi, 1.86 for Ge and −2.28 for Te.", "Spin–orbit coupling closes the gap in r²SCAN+rVV10, so these values, which leave it out, may be far off."]}, "run_times": {"this_property": ["r²SCAN+rVV10 finite-difference Γ-point phonons with their ground state (10 atoms, 5×5×5 k-mesh): 3.1 min on 16 vCPUs (Intel Xeon).", "r²SCAN DFPT permittivity and Born charges with their ground state (10 atoms, 5×5×5 k-mesh, 8×8×8 k-mesh for the field's response in a reduced basis): 4.8 min on 16 vCPUs (AMD EPYC).", "r²SCAN DFPT permittivity and Born charges with their ground state (10 atoms, 8×8×8 k-mesh, 12×12×12 k-mesh for the field's response in a reduced basis): 15 min on 32 vCPUs (AMD EPYC).", "Together these used 10 vCPU-hours."]}}